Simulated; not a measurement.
{"formula": "Ba2V3O9", "space_group": "P2_1", "property": "shifts of the vibrations at Γ with pressure", "method": {"name": "harmonic modes at Γ, from force constants by displacements in r²SCAN+U, in cells with 2% less and more volume, with the shape and atoms relaxed, in the same magnetic order", "program": "The DFT code, with our own scripts for the modes and their slopes", "known_error": "We haven't tested a magnet's slopes against measurement, but in 14 insulators without moments, half of 62 measured slopes, all under 10 cm⁻¹ per GPa, were met within 0.4."}, "notes": ["A Grüneisen parameter is −d ln ν/d ln V, and a slope is that times the frequency over the bulk modulus, both at zero pressure and 0 K.", "Under 50 cm⁻¹ neither a Grüneisen parameter nor a slope counts as a value, since a small error in the forces can change them much.", "In our tests, two codes' Grüneisen parameters differed by up to 0.15 for lines above 170 cm⁻¹, and mostly by up to 0.4 for those from 90 to 150, and none under 90 was compared. For a line near 90 cm⁻¹ that pressure softens fast, they were −5.9 and −4.4.", "Polar modes are taken at their transverse frequencies.", "The cell's angles change too, so the axes' changes needn't add up to the volume's.", "The remaining notes are on the crystal's structure and ground state.", "r²SCAN+U can choose the wrong magnetic order, or give one to a crystal that really has none.", "A U can give moments to a compound with one d electron that really has none, as it does the metal SrVO₃, and VO₂, whose ions really pair."], "caution": "Some of these results are doubtful; see the notes after them.", "values": {"highest_mode_slope_cm-1_per_GPa": 4.3, "highest_mode_gruneisen_parameter": 0.23, "least_gruneisen_parameter_of_modes_from_50_cm-1": null, "modes": [{"frequency_cm-1": 45, "symmetry": "A", "allowed_in": "Raman and infrared", "gruneisen_parameter": null, "slope_cm-1_per_GPa": null, "kinetic_energy_and_motion": "Ba 67%, O 27%"}, {"frequency_cm-1": 52, "symmetry": "B", "allowed_in": "Raman and infrared", "gruneisen_parameter": 0.3, "slope_cm-1_per_GPa": 0.3, "kinetic_energy_and_motion": "Ba 92%"}, {"frequency_cm-1": 54, "symmetry": "A", "allowed_in": "Raman and infrared", "gruneisen_parameter": -0.2, "slope_cm-1_per_GPa": -0.2, "kinetic_energy_and_motion": "Ba 59%, O 27%"}, {"frequency_cm-1": 59, "symmetry": "B", "allowed_in": "Raman and infrared", "gruneisen_parameter": null, "slope_cm-1_per_GPa": null, "kinetic_energy_and_motion": "Ba 47%, O 40%"}, {"frequency_cm-1": 76, "symmetry": "A", "allowed_in": "Raman and infrared", "gruneisen_parameter": null, "slope_cm-1_per_GPa": null, "kinetic_energy_and_motion": "Ba 69%, O 25%"}, {"frequency_cm-1": 77, "symmetry": "A", "allowed_in": "Raman and infrared", "gruneisen_parameter": 2.4, "slope_cm-1_per_GPa": 3.8, "kinetic_energy_and_motion": "O 41%, Ba 32%, V 26%"}, {"frequency_cm-1": 83, "symmetry": "B", "allowed_in": "Raman and infrared", "gruneisen_parameter": 2.6, "slope_cm-1_per_GPa": 4.4, "kinetic_energy_and_motion": "Ba 83%"}, {"frequency_cm-1": 91, "symmetry": "A", "allowed_in": "Raman and infrared", "gruneisen_parameter": 1.3, "slope_cm-1_per_GPa": 2.4, "kinetic_energy_and_motion": "O 54%, Ba 31%"}, {"frequency_cm-1": 98, "symmetry": "B", "allowed_in": "Raman and infrared", "gruneisen_parameter": 1.6, "slope_cm-1_per_GPa": 3.1, "kinetic_energy_and_motion": "Ba 72%, O 21%"}, {"frequency_cm-1": 99, "symmetry": "A", "allowed_in": "Raman and infrared", "gruneisen_parameter": 1.5, "slope_cm-1_per_GPa": 3.1, "kinetic_energy_and_motion": "Ba 84%"}, {"frequency_cm-1": 109, "symmetry": "A", "allowed_in": "Raman and infrared", "gruneisen_parameter": 2.6, "slope_cm-1_per_GPa": 5.8, "kinetic_energy_and_motion": "Ba 42%, O 41%, V 17%"}, {"frequency_cm-1": 111, "symmetry": "B", "allowed_in": "Raman and infrared", "gruneisen_parameter": 1.8, "slope_cm-1_per_GPa": 4.1, "kinetic_energy_and_motion": "Ba 46%, V 28%, O 26%"}, {"frequency_cm-1": 118, "symmetry": "B", "allowed_in": "Raman and infrared", "gruneisen_parameter": 2.2, "slope_cm-1_per_GPa": 5.3, "kinetic_energy_and_motion": "Ba 66%, O 22%"}, {"frequency_cm-1": 119, "symmetry": "A", "allowed_in": "Raman and infrared", "gruneisen_parameter": 1.9, "slope_cm-1_per_GPa": 4.6, "kinetic_energy_and_motion": "Ba 41%, O 41%, V 18%"}, {"frequency_cm-1": 122, "symmetry": "A", "allowed_in": "Raman and infrared", "gruneisen_parameter": 1.9, "slope_cm-1_per_GPa": 4.9, "kinetic_energy_and_motion": "O 49%, Ba 27%, V 24%"}, {"frequency_cm-1": 126, "symmetry": "A", "allowed_in": "Raman and infrared", "gruneisen_parameter": 1.5, "slope_cm-1_per_GPa": 3.9, "kinetic_energy_and_motion": "O 47%, Ba 46%"}, {"frequency_cm-1": 135, "symmetry": "B", "allowed_in": "Raman and infrared", "gruneisen_parameter": 1.6, "slope_cm-1_per_GPa": 4.5, "kinetic_energy_and_motion": "Ba 38%, O 37%, V 25%"}, {"frequency_cm-1": 139, "symmetry": "A", "allowed_in": "Raman and infrared", "gruneisen_parameter": 1.2, "slope_cm-1_per_GPa": 3.5, "kinetic_energy_and_motion": "O 57%, V 25%, Ba 18%"}, {"frequency_cm-1": 142, "symmetry": "B", "allowed_in": "Raman and infrared", "gruneisen_parameter": 1.4, "slope_cm-1_per_GPa": 4.2, "kinetic_energy_and_motion": "O 63%, V 31%"}, {"frequency_cm-1": 147, "symmetry": "B", "allowed_in": "Raman and infrared", "gruneisen_parameter": 1.8, "slope_cm-1_per_GPa": 5.5, "kinetic_energy_and_motion": "O 59%, V 28%"}, {"frequency_cm-1": 154, "symmetry": "B", "allowed_in": "Raman and infrared", "gruneisen_parameter": 2.5, "slope_cm-1_per_GPa": 8.0, "kinetic_energy_and_motion": "O 77%, V 17%"}, {"frequency_cm-1": 160, "symmetry": "A", "allowed_in": "Raman and infrared", "gruneisen_parameter": 0.9, "slope_cm-1_per_GPa": 2.9, "kinetic_energy_and_motion": "O 55%, V 39%"}, {"frequency_cm-1": 161, "symmetry": "B", "allowed_in": "Raman and infrared", "gruneisen_parameter": 2.3, "slope_cm-1_per_GPa": 7.5, "kinetic_energy_and_motion": "O 54%, V 28%, Ba 18%"}, {"frequency_cm-1": 172, "symmetry": "A", "allowed_in": "Raman and infrared", "gruneisen_parameter": 2.35, "slope_cm-1_per_GPa": 8.3, "kinetic_energy_and_motion": "O 68%, V 22%"}, {"frequency_cm-1": 181, "symmetry": "B", "allowed_in": "Raman and infrared", "gruneisen_parameter": 1.98, "slope_cm-1_per_GPa": 7.3, "kinetic_energy_and_motion": "O 83%"}, {"frequency_cm-1": 182, "symmetry": "A", "allowed_in": "Raman and infrared", "gruneisen_parameter": 0.57, "slope_cm-1_per_GPa": 2.1, "kinetic_energy_and_motion": "O 50%, V 45%"}, {"frequency_cm-1": 195, "symmetry": "A", "allowed_in": "Raman and infrared", "gruneisen_parameter": 0.56, "slope_cm-1_per_GPa": 2.2, "kinetic_energy_and_motion": "O 59%, V 36%"}, {"frequency_cm-1": 199, "symmetry": "B", "allowed_in": "Raman and infrared", "gruneisen_parameter": 0.5, "slope_cm-1_per_GPa": 2.0, "kinetic_energy_and_motion": "O 78%, V 17%"}, {"frequency_cm-1": 208, "symmetry": "B", "allowed_in": "Raman and infrared", "gruneisen_parameter": 1.27, "slope_cm-1_per_GPa": 5.4, "kinetic_energy_and_motion": "O 64%, V 33%"}, {"frequency_cm-1": 219, "symmetry": "A", "allowed_in": "Raman and infrared", "gruneisen_parameter": 0.51, "slope_cm-1_per_GPa": 2.3, "kinetic_energy_and_motion": "O 61%, V 38%"}, {"frequency_cm-1": 230, "symmetry": "A", "allowed_in": "Raman and infrared", "gruneisen_parameter": 0.48, "slope_cm-1_per_GPa": 2.2, "kinetic_energy_and_motion": "O 69%, V 31%"}, {"frequency_cm-1": 239, "symmetry": "B", "allowed_in": "Raman and infrared", "gruneisen_parameter": 0.35, "slope_cm-1_per_GPa": 1.7, "kinetic_energy_and_motion": "O 71%, V 28%"}, {"frequency_cm-1": 242, "symmetry": "B", "allowed_in": "Raman and infrared", "gruneisen_parameter": 0.78, "slope_cm-1_per_GPa": 3.9, "kinetic_energy_and_motion": "O 84%"}, {"frequency_cm-1": 243, "symmetry": "A", "allowed_in": "Raman and infrared", "gruneisen_parameter": 0.48, "slope_cm-1_per_GPa": 2.4, "kinetic_energy_and_motion": "O 59%, V 40%"}, {"frequency_cm-1": 244, "symmetry": "A", "allowed_in": "Raman and infrared", "gruneisen_parameter": 0.5, "slope_cm-1_per_GPa": 2.5, "kinetic_energy_and_motion": "O 51%, V 47%"}, {"frequency_cm-1": 254, "symmetry": "A", "allowed_in": "Raman and infrared", "gruneisen_parameter": 0.37, "slope_cm-1_per_GPa": 1.9, "kinetic_energy_and_motion": "O 62%, V 37%"}, {"frequency_cm-1": 261, "symmetry": "B", "allowed_in": "Raman and infrared", "gruneisen_parameter": 0.23, "slope_cm-1_per_GPa": 1.2, "kinetic_energy_and_motion": "O 68%, V 31%"}, {"frequency_cm-1": 274, "symmetry": "B", "allowed_in": "Raman and infrared", "gruneisen_parameter": 0.17, "slope_cm-1_per_GPa": 1.0, "kinetic_energy_and_motion": "O 74%, V 25%"}, {"frequency_cm-1": 275, "symmetry": "A", "allowed_in": "Raman and infrared", "gruneisen_parameter": 0.22, "slope_cm-1_per_GPa": 1.2, "kinetic_energy_and_motion": "O 85%"}, {"frequency_cm-1": 282, "symmetry": "B", "allowed_in": "Raman and infrared", "gruneisen_parameter": -0.08, "slope_cm-1_per_GPa": -0.5, "kinetic_energy_and_motion": "O 89%"}, {"frequency_cm-1": 284, "symmetry": "A", "allowed_in": "Raman and infrared", "gruneisen_parameter": 0.23, "slope_cm-1_per_GPa": 1.3, "kinetic_energy_and_motion": "O 79%, V 21%"}, {"frequency_cm-1": 305, "symmetry": "A", "allowed_in": "Raman and infrared", "gruneisen_parameter": 0.16, "slope_cm-1_per_GPa": 1.0, "kinetic_energy_and_motion": "O 95%"}, {"frequency_cm-1": 310, "symmetry": "B", "allowed_in": "Raman and infrared", "gruneisen_parameter": 0.15, "slope_cm-1_per_GPa": 1.0, "kinetic_energy_and_motion": "O 83%, V 17%"}, {"frequency_cm-1": 337, "symmetry": "B", "allowed_in": "Raman and infrared", "gruneisen_parameter": 0.33, "slope_cm-1_per_GPa": 2.2, "kinetic_energy_and_motion": "O 88%"}, {"frequency_cm-1": 347, "symmetry": "B", "allowed_in": "Raman and infrared", "gruneisen_parameter": 0.39, "slope_cm-1_per_GPa": 2.8, "kinetic_energy_and_motion": "O 84%, V 16%"}, {"frequency_cm-1": 348, "symmetry": "A", "allowed_in": "Raman and infrared", "gruneisen_parameter": 0.6, "slope_cm-1_per_GPa": 4.3, "kinetic_energy_and_motion": "O 83%, V 17%"}, {"frequency_cm-1": 357, "symmetry": "B", "allowed_in": "Raman and infrared", "gruneisen_parameter": 0.37, "slope_cm-1_per_GPa": 2.7, "kinetic_energy_and_motion": "O 79%, V 21%"}, {"frequency_cm-1": 361, "symmetry": "A", "allowed_in": "Raman and infrared", "gruneisen_parameter": 0.5, "slope_cm-1_per_GPa": 3.7, "kinetic_energy_and_motion": "O 89%"}, {"frequency_cm-1": 371, "symmetry": "A", "allowed_in": "Raman and infrared", "gruneisen_parameter": 0.15, "slope_cm-1_per_GPa": 1.1, "kinetic_energy_and_motion": "O 83%, V 17%"}, {"frequency_cm-1": 377, "symmetry": "B", "allowed_in": "Raman and infrared", "gruneisen_parameter": 0.41, "slope_cm-1_per_GPa": 3.2, "kinetic_energy_and_motion": "O 81%, V 19%"}, {"frequency_cm-1": 378, "symmetry": "B", "allowed_in": "Raman and infrared", "gruneisen_parameter": 0.44, "slope_cm-1_per_GPa": 3.4, "kinetic_energy_and_motion": "O 85%"}, {"frequency_cm-1": 380, "symmetry": "A", "allowed_in": "Raman and infrared", "gruneisen_parameter": 0.14, "slope_cm-1_per_GPa": 1.1, "kinetic_energy_and_motion": "O 90%"}, {"frequency_cm-1": 403, "symmetry": "A", "allowed_in": "Raman and infrared", "gruneisen_parameter": 0.54, "slope_cm-1_per_GPa": 4.5, "kinetic_energy_and_motion": "O 89%"}, {"frequency_cm-1": 404, "symmetry": "B", "allowed_in": "Raman and infrared", "gruneisen_parameter": 0.35, "slope_cm-1_per_GPa": 2.9, "kinetic_energy_and_motion": "O 82%, V 18%"}, {"frequency_cm-1": 415, "symmetry": "B", "allowed_in": "Raman and infrared", "gruneisen_parameter": 0.05, "slope_cm-1_per_GPa": 0.4, "kinetic_energy_and_motion": "O 62%, V 37%"}, {"frequency_cm-1": 419, "symmetry": "A", "allowed_in": "Raman and infrared", "gruneisen_parameter": 0.18, "slope_cm-1_per_GPa": 1.6, "kinetic_energy_and_motion": "O 72%, V 28%"}, {"frequency_cm-1": 431, "symmetry": "A", "allowed_in": "Raman and infrared", "gruneisen_parameter": 0.19, "slope_cm-1_per_GPa": 1.7, "kinetic_energy_and_motion": "O 94%"}, {"frequency_cm-1": 432, "symmetry": "A", "allowed_in": "Raman and infrared", "gruneisen_parameter": 0.57, "slope_cm-1_per_GPa": 5.1, "kinetic_energy_and_motion": "O 81%, V 19%"}, {"frequency_cm-1": 436, "symmetry": "B", "allowed_in": "Raman and infrared", "gruneisen_parameter": 0.31, "slope_cm-1_per_GPa": 2.8, "kinetic_energy_and_motion": "O 90%"}, {"frequency_cm-1": 438, "symmetry": "B", "allowed_in": "Raman and infrared", "gruneisen_parameter": 0.21, "slope_cm-1_per_GPa": 1.9, "kinetic_energy_and_motion": "O 58%, V 42%"}, {"frequency_cm-1": 459, "symmetry": "A", "allowed_in": "Raman and infrared", "gruneisen_parameter": 0.4, "slope_cm-1_per_GPa": 3.8, "kinetic_energy_and_motion": "O 95%"}, {"frequency_cm-1": 473, "symmetry": "B", "allowed_in": "Raman and infrared", "gruneisen_parameter": 0.47, "slope_cm-1_per_GPa": 4.5, "kinetic_energy_and_motion": "O 71%, V 29%"}, {"frequency_cm-1": 509, "symmetry": "B", "allowed_in": "Raman and infrared", "gruneisen_parameter": 0.18, "slope_cm-1_per_GPa": 1.8, "kinetic_energy_and_motion": "O 82%, V 18%"}, {"frequency_cm-1": 692, "symmetry": "B", "allowed_in": "Raman and infrared", "gruneisen_parameter": 0.38, "slope_cm-1_per_GPa": 5.3, "kinetic_energy_and_motion": "O 79%, V 21%; stretches V–O"}, {"frequency_cm-1": 713, "symmetry": "A", "allowed_in": "Raman and infrared", "gruneisen_parameter": 0.29, "slope_cm-1_per_GPa": 4.3, "kinetic_energy_and_motion": "O 70%, V 30%; stretches V–O"}, {"frequency_cm-1": 720, "symmetry": "A", "allowed_in": "Raman and infrared", "gruneisen_parameter": 0.31, "slope_cm-1_per_GPa": 4.6, "kinetic_energy_and_motion": "O 72%, V 28%; stretches V–O"}, {"frequency_cm-1": 744, "symmetry": "B", "allowed_in": "Raman and infrared", "gruneisen_parameter": 0.34, "slope_cm-1_per_GPa": 5.3, "kinetic_energy_and_motion": "O 69%, V 31%; stretches V–O"}, {"frequency_cm-1": 771, "symmetry": "B", "allowed_in": "Raman and infrared", "gruneisen_parameter": 0.3, "slope_cm-1_per_GPa": 4.8, "kinetic_energy_and_motion": "O 78%, V 22%; stretches V–O"}, {"frequency_cm-1": 797, "symmetry": "A", "allowed_in": "Raman and infrared", "gruneisen_parameter": 0.31, "slope_cm-1_per_GPa": 5.1, "kinetic_energy_and_motion": "O 82%, V 18%; stretches V–O"}, {"frequency_cm-1": 837, "symmetry": "A", "allowed_in": "Raman and infrared", "gruneisen_parameter": 0.41, "slope_cm-1_per_GPa": 7.0, "kinetic_energy_and_motion": "O 66%, V 34%; stretches V–O"}, {"frequency_cm-1": 843, "symmetry": "B", "allowed_in": "Raman and infrared", "gruneisen_parameter": 0.35, "slope_cm-1_per_GPa": 6.1, "kinetic_energy_and_motion": "O 66%, V 34%; stretches V–O"}, {"frequency_cm-1": 846, "symmetry": "A", "allowed_in": "Raman and infrared", "gruneisen_parameter": 0.28, "slope_cm-1_per_GPa": 4.8, "kinetic_energy_and_motion": "O 92%; stretches V–O"}, {"frequency_cm-1": 867, "symmetry": "B", "allowed_in": "Raman and infrared", "gruneisen_parameter": 0.31, "slope_cm-1_per_GPa": 5.4, "kinetic_energy_and_motion": "O 71%, V 29%; stretches V–O"}, {"frequency_cm-1": 872, "symmetry": "A", "allowed_in": "Raman and infrared", "gruneisen_parameter": 0.37, "slope_cm-1_per_GPa": 6.5, "kinetic_energy_and_motion": "O 75%, V 25%; stretches V–O"}, {"frequency_cm-1": 889, "symmetry": "A", "allowed_in": "Raman and infrared", "gruneisen_parameter": 0.32, "slope_cm-1_per_GPa": 5.9, "kinetic_energy_and_motion": "O 82%, V 18%; stretches V–O"}, {"frequency_cm-1": 897, "symmetry": "B", "allowed_in": "Raman and infrared", "gruneisen_parameter": 0.21, "slope_cm-1_per_GPa": 3.9, "kinetic_energy_and_motion": "O 78%, V 22%; stretches V–O"}, {"frequency_cm-1": 907, "symmetry": "B", "allowed_in": "Raman and infrared", "gruneisen_parameter": 0.36, "slope_cm-1_per_GPa": 6.7, "kinetic_energy_and_motion": "O 88%; stretches V–O"}, {"frequency_cm-1": 912, "symmetry": "B", "allowed_in": "Raman and infrared", "gruneisen_parameter": 0.16, "slope_cm-1_per_GPa": 2.9, "kinetic_energy_and_motion": "O 75%, V 25%; stretches V–O"}, {"frequency_cm-1": 920, "symmetry": "A", "allowed_in": "Raman and infrared", "gruneisen_parameter": 0.19, "slope_cm-1_per_GPa": 3.6, "kinetic_energy_and_motion": "O 74%, V 26%; stretches V–O"}, {"frequency_cm-1": 928, "symmetry": "A", "allowed_in": "Raman and infrared", "gruneisen_parameter": 0.32, "slope_cm-1_per_GPa": 6.1, "kinetic_energy_and_motion": "O 76%, V 24%; stretches V–O"}, {"frequency_cm-1": 936, "symmetry": "B", "allowed_in": "Raman and infrared", "gruneisen_parameter": 0.23, "slope_cm-1_per_GPa": 4.3, "kinetic_energy_and_motion": "O 75%, V 25%; stretches V–O"}], "bulk_modulus_GPa": 49, "percent_change_of_axes_for_1_percent_of_volume": {"a": 0.77, "b": -0.02, "c": 0.33}}, "structure": {"cell": {"a": 8.344, "b": 5.884, "c": 9.366, "beta": 114.53}, "sites": [["Ba", "2a", 0.2045, 0, 0.0903], ["Ba", "2a", 0.2039, 0.5315, 0.7326], ["V", "2a", 0.0834, 0.5012, 0.3088], ["V", "2a", 0.4862, 0.5062, 0.183], ["V", "2a", 0.4771, 0.2289, 0.4909], ["O", "2a", 0.0095, 0.7384, 0.2003], ["O", "2a", 0.018, 0.2817, 0.1809], ["O", "2a", 0.0165, 0.9643, 0.5718], ["O", "2a", 0.2771, 0.5128, 0.0491], ["O", "2a", 0.3224, 0.5056, 0.425], ["O", "2a", 0.3397, 0.0113, 0.4253], ["O", "2a", 0.3788, 0.9902, 0.9074], ["O", "2a", 0.4818, 0.7605, 0.7019], ["O", "2a", 0.4738, 0.2537, 0.7018]], "relaxed_in": "r²SCAN+U (U = 1 eV on V)", "starting_structure": "a measured one from the Crystallography Open Database"}, "ground_state": {"method": "r²SCAN+U", "program": "dft", "energy_above_hull_meV_per_atom": 0, "magnetic_order": "antiferromagnetic"}, "notes_on_the_results": {"notes": ["The lines at 59 and 76 cm⁻¹ move too unevenly on the two sides to have a single slope. Squeezing and stretching give Grüneisen parameters of −5.20 and −9.55 at 59 cm⁻¹; 1.79 and −0.27 at 76 cm⁻¹. Any other figure for such a line is the mean of the two sides', and counts as no value.", "A separate calculation of its harmonic spectrum, by frozen waves, found no imaginary mode at its own wavevectors.", "The remaining notes are on the crystal's structure and ground state.", "In rougher runs, whose k-points may differ, another magnetic order lies only 2.5 meV per magnetic atom above the one that is given, and has a gap in r²SCAN+U that is about 0.4 eV narrower."]}, "run_times": {"this_property": ["r²SCAN+U relaxation in a fixed cell, 9 runs (28 atoms, 96 k-points, spin-polarised): from 2.5 min (5 steps) to 6.1 min (7 steps) on 16 vCPUs (AMD EPYC), summing to 36 min.", "r²SCAN+U finite-difference Γ-point phonons with their ground state, 3 runs (28 atoms, 36 k-points, spin-polarised): 40 to 44 min each on 16 vCPUs (AMD EPYC), summing to 2.1 h.", "Together these used 44 vCPU-hours."]}}